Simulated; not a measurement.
{"formula": "BaAsSe3", "space_group": "P2_1/c", "property": "point defect", "of": {"defect": "interstitial H"}, "method": {"name": "HSE06 supercell at one k-point, with the atoms held where r²SCAN+rVV10 left them after a search in PBEsol, and corrected for its size", "program": "VASP 6.6.1, with our DFT code for the band gap and the permittivities, and pydefect 0.10.1 for the correction"}, "notes": ["Charges from +1 to −1 were calculated, in a supercell of 60 atoms whose images lie 10.9 Å apart. There, at one mean-value k-point, away from Γ, VASP relaxed 13 defect structures with PBEsol, and then, with r²SCAN+rVV10, the best at each charge that the defect held. A relaxation stops, often at its first step in the second functional, once it is predicted to gain under 4 meV more in the first or 8 meV in the second, and that gain is counted. One that runs out of steps may have up to 50 meV left. The size correction (after Kumagai and Oba) uses a static permittivity of 9.6 to 11.0 by axis.", "Only its likeliest places were calculated, so a lower one may have been missed. Only the nearest neighbours are listed, so longer bonds may be left out.", "The remaining notes are on the crystal's structure and ground state.", "The gap in r²SCAN+rVV10 is typically 20 to 30% too narrow, by our tests."], "caution": "Some of these results are doubtful; see the notes after them.", "structure": {"cell": {"a": 7.187, "b": 8.158, "c": 12.392, "beta": 124.15}, "sites": [["Ba", "4e", 0.207, 0.1025, 0.2495], ["As", "4e", 0.1257, 0.614, 0.067], ["Se", "4e", 0.1269, 0.1938, 0.9536], ["Se", "4e", 0.2936, 0.7083, 0.965], ["Se", "4e", 0.3602, 0.5047, 0.2722]], "relaxed_in": "r²SCAN+rVV10", "starting_structure": "a calculated one from the Alexandria database"}, "values": {"host_band_gap_eV": 2.42, "stable_charges": [1, -1], "transition_levels": [{"charges": "+1/-1", "above_valence_band_eV": 1.45, "below_conduction_band_eV": 0.96}]}, "ground_state": {"method": "r²SCAN+rVV10", "program": "our DFT code", "energy_above_hull_meV_per_atom": 11, "magnetic_order": "none"}, "notes_on_the_results": {"notes": ["VASP then ran HSE06 on three of the defect's structures and on the perfect cell, with the atoms held. Those are the states that were stable in r²SCAN or might become so, and the hybrid hasn't tested any other charge. The valence-band top is the perfect cell's highest level, moved by r²SCAN's step from its k-point to the true top, and the gap of 2.4 eV is HSE06's by our DFT code.", "As the Fermi level rises through the gap, the defect's charge goes from +1 to −1. (+1/−1) lies 1.45 eV above the valence-band top and 0.96 eV below the conduction-band bottom. It takes more than one electron at once (negative U), and there the charge 0 lies 0.17 eV higher.", "Counting from the valence-band top, the study from r²SCAN+rVV10's energies, in the same gap, has (+1/−1) at 1.37 eV.", "At a charge of +1, it has 1 Se at 1.51 Å. At a charge of −1, it has 1 Se at 1.49 Å.", "HSE06 often makes so wide a gap too narrow, by a few tenths of an eV or, in the widest, by over 2 eV, so levels may lie further from one edge or both than is given, and one just inside the true gap may be missed."], "on_the_method": {"known_error": "This sort of defect wasn't checked systematically, but donors' levels deeper than 0.1 eV were 0.3 eV from measured ones on average, and anion vacancies' 0.5 eV."}}, "run_times": {"this_property": ["Our DFT code, r²SCAN single point (20 atoms, 24 k-points): 21 s on 4 vCPUs (AMD EPYC).", "Our DFT code, r²SCAN single point (20 atoms, 72 k-points): 15 s on 16 vCPUs (AMD EPYC).", "Our DFT code, r²SCAN single point with band energies, 4 runs (20 atoms): from 12 s (36 k-points, bands at 4 k-points) to 21 s (24 k-points, bands at 36 k-points) on 16 vCPUs (AMD EPYC), summing to 71 s.", "Our DFT code, HSE06 single point with band energies (20 atoms, 24 k-points, bands at 5 k-points): 5.6 min on 32 vCPUs (AMD EPYC).", "Our DFT code, r²SCAN DFPT Γ-point phonons, permittivity and Born charges with their ground state (20 atoms, 24 k-points, further k-points of its own for the field's response): 2.4 min on 16 vCPUs (AMD EPYC).", "pydefect, finite-size charge corrections, 15 runs: 2 to 3 s each on 4 vCPUs (AMD EPYC), summing to 33 s.", "Its runs, timed or not, include those on the perfect crystal, and the semilocal search for the defect's structures."]}}